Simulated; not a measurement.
{"material": "amorphous SiO₂/largely crystalline HfO₂ with an oxide layer of Pm", "family": "dipole layers between amorphous silica and largely crystalline hafnia", "design": {"dopant": "Pm", "codopant": null, "share": 50}, "added_cations_1e14_per_cm2": {"Pm": 7.26}, "method": "Learned potentials made this structure. NEP89 quenched the two films, and PET-MAD relaxed them, and then, with every mass set to 25 u, melted the middle of the stack at 5000 K, held it at 3200 K for 4.5 ps, cooled it to 1400 K in 9 ps and then to 100 K, and relaxed it. r²SCAN in our DFT code at 500 eV (PAW, Γ point, dipole correction) then relaxed it for up to 12 steps, towards 0.12 eV/Å. Atoms tagged 0 stayed where the potentials put them, and those tagged 2 moved as one body. The undoped stacks' and crystalline oxides' values were calculated beforehand in our DFT code, with the same PAW files. A threshold shift is the vacuum step of a blank, which is the same stack with a layer of HfO₂, less this stack's. The learned potential is poor for open 4f shells, so it melted La in place of Pm, and only the DFT relaxation tells the two apart. There Pm is trivalent, with its 4f electrons held in the core, so their levels are left out of the gap.", "check_against_measurements": "This method missed its check: for six elements, differences between mean shifts were 0.32 V off, where 0.25 was allowed and predicting no change gives 0.44. That supports a large change's direction, and not its size. The other quantities are unchecked. No measured shift was compared for Pm.", "limits": "There is no silicon channel, gate metal or fixed charge, and the layer was put at the interface by hand. The potentials have no explicit long-range electrostatics. PET-MAD's energies favour large dipoles more than r²SCAN's do, so it probably exaggerates differences between layers. The slab's free faces can set its gap. The melt's height is fixed by an assumed volume for each oxide, which the added thickness mostly repeats.", "note": "This is one small glass. Its step scatters from glass to glass by 0.6 to 1.2 V, depending on the layer, so only the mean of many is a prediction. A state's shares are as our DFT code divides it among the atoms, and another division would give other shares.", "caution": "Some of these results are doubtful; see the notes after them.", "zero_of_the_shifts": "The blank only adds HfO₂ to HfO₂, which should shift nothing, yet its vacuum step lies 0.26 ± 0.05 V from that of the stack with no layer, for an unknown cause. So the zero of these shifts is unsure by about that much, and those from the blank were mostly more negative than the measured ones.", "threshold_shift_of_all_cells_V": {"mean": -0.532, "standard_error": 0.08, "cells": 127, "mean_from_the_stack_with_no_layer": -0.267}, "r2SCAN": {"vacuum_step_hafnia_less_silica_eV": -0.249, "slab_gap_eV": 3.819, "highest_filled_state_shares": {"Si": 0.01, "O": 0.94, "Hf": 0.05, "Pm": 0.0}, "lowest_empty_state_shares": {"Si": 0.09, "O": 0.52, "Hf": 0.01, "Pm": 0.38}, "threshold_shift_V": -1.279, "largest_force_left_eV_per_angstrom": 0.052, "dopants": {"Pm": {"effective_coordination_number": 5.72, "oxygen_bond_angstrom": 2.399, "share_of_its_oxygens_on_Si": 0.47, "share_of_its_oxygens_on_Hf": 0.65}}, "Si_O_Si_bridges": 40, "oxygens_on_one_Si": 16, "O_O_bonds": 0}, "structure_from_the_learned_potentials": {"cell_angstrom": [10.5, 10.5, 29.0], "elements": "Si O O O O O O O O O Si O Si O O Si Si Si O O O O Si O O O O O Si O O Si O O O Si Si O O O O O O O O Si O Si O O Si Si Si O Si Si Si Si O O Si O O Si O O O Si O O Si O O O Hf Hf Hf O O Hf Hf O O O O Hf O O O Hf O O Hf O O O Hf O O Hf Hf Hf O Hf O O O O Hf O Hf O O O Hf Hf O O O O Hf O Hf O Hf O O O O Hf O O O O O O O Hf O O O O Hf Hf O Pm Pm O Pm O Pm O O O O O O Pm Pm Pm O O Pm O", "tags": "10111111100010110000100100100100111111000100100010111111100011001100011121121111111122221112121212122121122122222111212221212212122211211121122211111111111111111111", "positions_angstrom": [[8.884, 3.25, 13.161], [1.604, 3.578, 8.491], [9.11, 1.666, 9.36], [0.69, 2.841, 10.684], [8.457, 4.748, 13.596], [8.076, 9.807, 9.802], [7.086, 0.494, 12.042], [4.458, 6.072, 10.738], [5.47, 9.575, 10.447], [5.848, 6.997, 8.854], [1.526, 3.075, 6.958], [8.261, 9.441, 5.227], [9.783, 1.974, 10.775], [1.726, 1.472, 6.893], [9.734, 6.884, 11.745], [1.68, 6.401, 14.045], [8.939, 3.014, 5.873], [4.393, 4.19, 6.9], [9.164, 0.213, 7.35], [5.529, 4.785, 5.842], [2.757, 9.5, 10.025], [5.599, 0.946, 6.056], [9.341, 0.075, 5.732], [7.413, 7.305, 15.454], [7.541, 5.536, 7.411], [2.897, 3.779, 6.295], [5.95, 3.549, 15.27], [0.413, 10.182, 5.471], [8.28, 0.438, 8.671], [2.575, 6.436, 12.636], [4.138, 5.215, 8.133], [7.196, 8.347, 5.859], [0.402, 5.398, 9.858], [1.482, 0.237, 13.874], [5.62, 7.372, 13.554], [5.789, 7.411, 15.158], [1.932, 8.548, 9.006], [7.69, 2.322, 13.719], [1.435, 9.415, 7.711], [3.192, 10.084, 5.822], [8.231, 4.339, 5.17], [10.449, 0.663, 11.448], [5.116, 2.912, 7.596], [6.744, 0.899, 8.385], [8.538, 6.715, 9.498], [7.1, 5.345, 5.852], [7.702, 2.66, 6.897], [7.386, 6.855, 8.355], [3.038, 7.354, 8.763], [7.171, 6.848, 5.172], [1.367, 4.127, 9.975], [4.342, 6.446, 9.131], [7.463, 0.736, 13.629], [8.83, 3.053, 11.525], [4.195, 10.326, 9.715], [10.055, 6.742, 10.199], [6.978, 9.718, 11.048], [1.708, 10.411, 6.454], [7.702, 8.119, 7.389], [9.097, 1.572, 5.081], [4.746, 4.487, 14.773], [4.567, 4.725, 13.062], [4.488, 10.1, 8.051], [6.295, 1.896, 7.194], [0.552, 7.971, 9.695], [6.486, 0.226, 14.765], [5.653, 8.899, 5.877], [4.717, 10.113, 6.442], [10.487, 3.394, 6.384], [5.203, 5.885, 15.616], [3.549, 5.384, 11.933], [2.633, 4.31, 11.032], [4.601, 5.892, 23.918], [8.573, 2.401, 19.882], [4.87, 5.869, 18.445], [6.04, 9.395, 22.392], [10.48, 9.353, 18.43], [3.448, 4.524, 17.761], [3.671, 0.02, 17.331], [7.288, 0.804, 19.797], [2.422, 7.608, 19.784], [7.607, 8.502, 11.88], [6.187, 4.304, 18.08], [6.175, 5.878, 20.213], [2.159, 5.894, 23.867], [0.79, 2.394, 22.386], [9.852, 9.394, 23.918], [4.925, 0.645, 22.1], [1.019, 5.999, 20.226], [2.444, 4.069, 19.708], [6.464, 9.355, 20.192], [10.174, 7.644, 22.104], [4.94, 9.274, 18.244], [4.926, 7.643, 22.105], [1.026, 4.302, 18.315], [10.175, 4.145, 22.102], [0.046, 1.195, 15.123], [2.159, 2.394, 23.86], [6.141, 2.43, 20.268], [8.706, 4.142, 23.495], [6.043, 2.394, 22.397], [7.48, 4.117, 19.727], [9.852, 5.893, 23.918], [7.501, 7.478, 19.8], [3.681, 7.582, 18.095], [4.925, 4.143, 22.104], [2.201, 0.642, 21.905], [1.009, 9.267, 20.261], [0.791, 5.895, 22.392], [2.16, 9.398, 23.865], [3.453, 4.141, 23.493], [7.41, 2.396, 23.874], [7.453, 4.139, 21.911], [9.046, 7.803, 18.486], [10.187, 5.951, 18.566], [1.642, 4.567, 16.197], [7.453, 0.649, 21.911], [1.17, 2.4, 20.296], [7.452, 7.644, 21.91], [4.6, 9.393, 23.916], [3.453, 0.642, 23.49], [8.965, 1.496, 16.302], [6.04, 5.892, 22.394], [1.202, 0.492, 18.349], [3.454, 7.642, 23.494], [7.41, 9.397, 23.865], [3.569, 5.829, 20.001], [2.203, 4.145, 21.906], [8.872, 10.489, 18.778], [8.705, 7.643, 23.494], [9.854, 2.392, 23.915], [10.174, 0.643, 22.1], [10.34, 5.634, 16.54], [2.554, 6.487, 15.452], [4.601, 2.391, 23.919], [3.516, 2.332, 19.28], [0.05, 9.73, 16.378], [2.489, 0.688, 19.795], [7.41, 5.895, 23.867], [8.706, 5.832, 20.058], [1.062, 2.599, 16.138], [2.203, 7.643, 21.91], [0.79, 9.394, 22.39], [8.706, 0.643, 23.495], [8.793, 4.358, 18.113], [7.916, 4.952, 16.022], [10.18, 9.071, 12.619], [8.921, 10.474, 14.002], [7.189, 6.373, 12.342], [0.941, 7.841, 14.056], [7.869, 9.838, 16.336], [3.402, 3.735, 15.238], [10.283, 2.566, 13.63], [1.144, 7.645, 18.147], [6.246, 7.519, 18.222], [3.636, 9.443, 19.856], [1.043, 4.949, 14.218], [4.701, 2.347, 17.162], [2.155, 1.542, 12.164], [2.365, 8.763, 16.036], [5.072, 8.579, 16.028], [6.259, 0.438, 18.019], [10.148, 2.299, 18.257], [3.817, 1.183, 10.481]]}, "structure_after_r2SCAN": {"cell_angstrom": [10.5, 10.5, 29.0], "elements": "Si O O O O O O O O O Si O Si O O Si Si Si O O O O Si O O O O O Si O O Si O O O Si Si O O O O O O O O Si O Si O O Si Si Si O Si Si Si Si O O Si O O Si O O O Si O O Si O O O Hf Hf Hf O O Hf Hf O O O O Hf O O O Hf O O Hf O O O Hf O O Hf Hf Hf O Hf O O O O Hf O Hf O O O Hf Hf O O O O Hf O Hf O Hf O O O O Hf O O O O O O O Hf O O O O Hf Hf O Pm Pm O Pm O Pm O O O O O O Pm Pm Pm O O Pm O", "tags": "10111111100010110000100100100100111111000100100010111111100011001100011121121111111122221112121212122121122122222111212221212212122211211121122211111111111111111111", "positions_angstrom": [[8.685, 3.279, 12.995], [1.604, 3.578, 8.491], [9.119, 1.669, 9.305], [0.688, 2.798, 10.684], [8.216, 4.758, 13.453], [8.063, 9.757, 9.747], [6.93, 0.624, 11.742], [4.414, 6.116, 10.673], [5.41, 9.475, 10.369], [5.848, 6.997, 8.854], [1.526, 3.075, 6.958], [8.261, 9.441, 5.227], [9.753, 1.981, 10.734], [1.726, 1.472, 6.893], [9.646, 6.972, 11.725], [1.418, 6.363, 13.731], [8.939, 3.014, 5.873], [4.393, 4.19, 6.9], [9.164, 0.213, 7.35], [5.529, 4.785, 5.842], [2.706, 9.468, 10.024], [5.599, 0.946, 6.056], [9.341, 0.075, 5.732], [6.987, 7.095, 14.876], [7.541, 5.536, 7.411], [2.897, 3.779, 6.295], [5.586, 3.409, 15.063], [0.413, 10.182, 5.471], [8.28, 0.438, 8.671], [2.401, 6.434, 12.403], [4.138, 5.215, 8.133], [7.196, 8.347, 5.859], [0.293, 5.34, 9.892], [1.247, 0.132, 13.729], [5.103, 7.294, 13.202], [5.325, 7.314, 14.789], [1.905, 8.517, 8.989], [7.425, 2.4, 13.492], [1.435, 9.415, 7.711], [3.192, 10.084, 5.822], [8.231, 4.339, 5.17], [10.388, 0.62, 11.351], [5.116, 2.912, 7.596], [6.744, 0.899, 8.385], [8.52, 6.713, 9.485], [7.1, 5.345, 5.852], [7.702, 2.66, 6.897], [7.386, 6.855, 8.355], [3.04, 7.377, 8.675], [7.171, 6.848, 5.172], [1.315, 4.111, 9.968], [4.333, 6.474, 9.088], [7.188, 0.821, 13.349], [8.753, 3.087, 11.369], [4.144, 10.282, 9.701], [10.011, 6.73, 10.207], [6.904, 9.724, 10.94], [1.708, 10.411, 6.454], [7.702, 8.119, 7.389], [9.097, 1.572, 5.081], [4.406, 4.348, 14.527], [4.408, 4.65, 12.885], [4.488, 10.1, 8.051], [6.295, 1.896, 7.194], [0.536, 7.911, 9.648], [6.122, 0.274, 14.385], [5.653, 8.899, 5.877], [4.717, 10.113, 6.442], [10.487, 3.394, 6.384], [4.823, 5.779, 15.37], [3.465, 5.412, 11.795], [2.628, 4.3, 10.9], [4.094, 5.81, 23.424], [8.113, 2.318, 19.444], [4.414, 5.786, 17.968], [5.533, 9.313, 21.898], [10.005, 9.278, 17.97], [2.994, 4.408, 17.326], [3.209, -0.022, 16.978], [6.831, 0.737, 19.319], [1.962, 7.529, 19.318], [7.528, 8.619, 11.915], [5.726, 4.204, 17.649], [5.69, 5.804, 19.733], [1.652, 5.812, 23.373], [0.282, 2.312, 21.892], [9.345, 9.312, 23.424], [4.418, 0.563, 21.606], [0.527, 5.962, 19.752], [1.997, 3.976, 19.263], [5.956, 9.277, 19.664], [9.667, 7.562, 21.61], [4.511, 9.202, 17.812], [4.419, 7.561, 21.611], [0.563, 4.236, 17.912], [9.668, 4.063, 21.608], [-0.216, 1.097, 14.923], [1.652, 2.312, 23.366], [5.658, 2.344, 19.761], [8.198, 4.06, 23.001], [5.536, 2.312, 21.902], [7.013, 4.026, 19.264], [9.345, 5.811, 23.424], [7.032, 7.39, 19.317], [3.247, 7.524, 17.643], [4.418, 4.06, 21.61], [1.694, 0.559, 21.41], [0.533, 9.211, 19.771], [0.283, 5.813, 21.898], [1.652, 9.315, 23.371], [2.946, 4.059, 22.998], [6.903, 2.314, 23.38], [6.946, 4.057, 21.417], [8.587, 7.732, 18.027], [9.723, 5.887, 18.098], [1.241, 4.486, 15.826], [6.946, 0.567, 21.417], [0.696, 2.307, 19.808], [6.945, 7.561, 21.416], [4.093, 9.311, 23.422], [2.946, 0.56, 22.996], [8.638, 1.46, 16.029], [5.532, 5.81, 21.9], [0.683, 0.445, 17.848], [2.947, 7.56, 23.0], [6.903, 9.315, 23.371], [3.089, 5.755, 19.524], [1.696, 4.063, 21.412], [8.39, 10.403, 18.309], [8.197, 7.561, 23.0], [9.346, 2.31, 23.421], [9.667, 0.561, 21.606], [9.922, 5.532, 16.106], [2.225, 6.387, 15.175], [4.093, 2.309, 23.424], [3.049, 2.241, 18.844], [-0.413, 9.59, 15.928], [2.001, 0.581, 19.285], [6.903, 5.813, 23.373], [8.224, 5.75, 19.575], [0.748, 2.518, 15.906], [1.695, 7.561, 21.416], [0.283, 9.312, 21.896], [8.198, 0.561, 23.001], [8.355, 4.249, 17.664], [7.396, 4.814, 15.707], [9.952, 9.138, 12.522], [8.607, 10.52, 13.765], [7.072, 6.54, 12.472], [0.754, 7.84, 13.797], [7.489, 9.97, 15.976], [3.045, 3.566, 14.877], [10.02, 2.512, 13.489], [0.712, 7.603, 17.658], [5.82, 7.398, 17.727], [3.16, 9.351, 19.412], [0.751, 4.917, 13.816], [4.235, 2.252, 16.827], [2.058, 1.381, 12.03], [1.926, 8.635, 15.725], [4.681, 8.522, 15.645], [5.823, 0.403, 17.513], [9.729, 2.292, 17.911], [3.764, 1.134, 10.469]]}, "notes_on_the_results": {"known_limit": "Where our DFT code holds a lanthanide's 4f shell in the core, it uses pslibrary's PAW files with an added f projector. That projector was set by agreement with VASP, so a repeat in VASP isn't wholly independent. "}, "run_times": ["melt and quench of 2 cells with the learned potential PET-MAD, 64 runs (164 atoms): 2,072 to 5,028 s each on 4 vCPUs (AMD EPYC, Intel Xeon).", "r²SCAN relaxation in our DFT code, 128 runs (164 atoms): 156 to 1,005 s each on 16 vCPUs (AMD EPYC, Intel Xeon).", "HSE06 single point in our DFT code, 4 runs (164 atoms): 430 to 716 s each on 16 vCPUs (AMD EPYC, Intel Xeon)."]}